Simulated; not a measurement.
{"formula": "ScPtGa", "space_group": "Pnma", "property": "relaxed structure and formation energy", "method": {"name": "r²SCAN", "program": "dft", "known_error": "On alloys and other crystals with few anions or none in our tests, it missed measured formation enthalpies by 0.05 eV per atom and volumes by 1.5% on average. Its competing phases and elements may have used one too. Put on one zero, their energies agreed within 0.13 meV per atom in nine of ten, but about one magnetic run in fifty ended in another state."}, "notes": ["A learned potential took the relaxation's first steps, and DFT finished it. No distortion of lower symmetry was looked for, except any that an order of spins or orbitals brings, so the crystal may be unstable against one.", "The values with spin–orbit coupling rest on a further run, with no atom moved. All the others leave it out.", "The hull is built from a list of measured and predicted phases of these elements, in the same method. Most of those were relaxed by a learned potential and then loosely by DFT, which in a few left the potential's cell as it was.", "In our tests the cohesive energies of 22 transition metals missed by 0.4 eV per atom on average, and a compound carries its elements' errors in proportion.", "The states at the Fermi level are averaged over about 0.1 eV.", "The formation energy is relative to hcp Sc (ferromagnetic in r²SCAN, unlike the real metal; the moments lower it by about 40 meV per atom), fcc Pt and α-Ga."], "caution": "Some of these results are doubtful; see the notes after them.", "values": {"formation_energy_eV_per_atom": -1.152, "energy_above_hull_meV_per_atom": 0, "cohesive_energy_eV_per_atom": 5.33, "band_gap_eV": 0.0, "states_at_fermi_level_per_eV_per_atom": 0.43, "unenhanced_sommerfeld_coefficient_mJ_per_K2_per_mol_of_atoms": 1.02, "density_g_per_cm3": 9.93, "volume_Å3_per_atom": 17.26, "magnetic_order": "none", "formation_energy_with_spin_orbit_eV_per_atom": -1.144, "band_gap_with_spin_orbit_eV": 0.0, "states_at_fermi_level_with_spin_orbit_per_eV_per_atom": 0.42, "dimensions_of_bonding": 3, "is_polar": false, "nearest_neighbours_Å": {"Pt–Ga": 2.53, "Sc–Pt": 2.79}, "neighbours": {"Sc": "6 Pt at 2.79 to 3.27 Å, 6 Ga (3 at 2.97, 1 at 3.01 and 2 at 3.06 Å) and 2 Sc at 3.24 Å", "Pt": "4 Ga (3 at 2.53 and 1 at 2.67 Å) and 6 Sc at 2.79 to 3.27 Å", "Ga": "4 Pt (3 at 2.53 and 1 at 2.67 Å) and 6 Sc (3 at 2.97, 1 at 3.01 and 2 at 3.06 Å)"}, "shortest_distances_of_other_pairs_Å": {"Ga–Ga": 3.43, "Pt–Pt": 3.91}, "lowest_mixture_of_other_formulas": [{"formula": "Sc3Pt2Ga4", "space_group": "C2/m", "share_of_atoms": 0.5, "formation_energy_eV_per_atom": -0.994, "structure_is_from": "OQMD"}, {"formula": "Sc4Pt7Ga6", "space_group": "Im-3m", "share_of_atoms": 0.315, "formation_energy_eV_per_atom": -1.093, "structure_is_from": "Alexandria"}, {"formula": "ScPt", "space_group": "Cmcm", "share_of_atoms": 0.185, "formation_energy_eV_per_atom": -1.32, "structure_is_from": "OQMD"}], "energy_above_that_mixture_meV_per_atom": -67}, "structure": {"cell": {"a": 6.357, "b": 4.335, "c": 7.514}, "sites": [["Sc", "4c", 0.0094, 0.25, 0.2082], ["Pt", "4c", 0.2681, 0.25, 0.9081], ["Ga", "4c", 0.1874, 0.25, 0.5789]], "relaxed_in": "r²SCAN", "before_relaxation": {"source": "a calculated one from the Materials Project", "space_group": "Pnma", "cell": {"a": 6.346, "b": 4.343, "c": 7.525}, "sites": [["Sc", "4c", 0.0095, 0.25, 0.2103], ["Pt", "4c", 0.2668, 0.25, 0.9086], ["Ga", "4c", 0.189, 0.25, 0.579]]}}, "notes_on_the_results": {"notes": ["The ScPt in the mixture lies 15 meV per atom below a measured form, which is in space group Pm-3m (COD 1523662).", "Another structure of this formula, one built by analogy with a form of ScPtIn, in space group P-62m, lies 5 meV per atom above the crystal, which counts as a tie, and has nearly the same volume.", "The relaxed crystal is itself among the listed phases, one from the Materials Project, and the Materials Project or the COD lists a sample in its space group.", "No lower state came from starting with parallel or opposed spins."]}, "run_times": {"relaxation_and_ground_state": ["r²SCAN single point, 9 runs (12 atoms): from 9 s (160 k-points, light settings) to 36 s (160 k-points, spin-polarised, light settings) on 4 vCPUs (AMD EPYC), summing to 3.0 min.", "r²SCAN single point, 3 runs (spin-polarised, light settings): from 8 s (12 atoms, 160 k-points) to 34 s (24 atoms, 105 k-points) on 16 vCPUs (AMD EPYC), summing to 60 s.", "r²SCAN relaxation (12 atoms, 200 k-points, 6 steps): 12 s on 16 vCPUs (AMD EPYC).", "r²SCAN single point with band energies (12 atoms, 224 k-points, bands at 210 k-points): 13 s on 16 vCPUs (AMD EPYC).", "r²SCAN single point with density of states (12 atoms, 108 k-points, 864-point k-mesh for the density of states): 12 s on 16 vCPUs (AMD EPYC).", "r²SCAN+SOC single point with density of states (12 atoms, 108 k-points, 864-point k-mesh for the density of states): 44 s on 16 vCPUs (AMD EPYC).", "Together these used 50 vCPU-minutes."]}}